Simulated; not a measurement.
{"formula": "Rb2MoO2S2", "space_group": "C2/c", "property": "orbital make-up of the electronic states", "method": {"name": "r²SCAN+rVV10, with Löwdin's projections of the states", "program": "our DFT code", "known_error": "In our tests on 61 crystals, our DFT code and VASP agreed within 0.05 eV on a centre and 1 point on a share nine times in ten, but another choice of orbitals often changes a share by 10 to 60% of itself, and typically moves a centre by 0.1 eV, or by 0.3 for an early metal's d and 0.7 for a metal's p."}, "notes": ["Our DFT code projects the states on free atoms' orbitals, made orthogonal by Löwdin's method, and our own script averages over energy, so counts and shares are approximate.", "A shell's centre is the mean energy of the middle 80% of its filled states, over all its element's atoms, and its marks are the means around their 10% and 90% points. Its count includes its share of the bonds, so a formally empty shell has one too.", "What a shell has below the lowest energy that is counted, as in the 2s bands of N, O and F, is left out, so its count can be short.", "Energies are from the valence-band top, and states are counted down to −12 eV, or −17 for Rb 4p. A shell may have gaps between its marks, so its centre is a mean and needn't be a level. Weight in a distant band can pull a mark far out, and the centre too.", "The shares of the highest filled and the lowest empty state are means over any states that are degenerate with them. Those within 0.3 eV can differ, since a flatter band nearby can outweigh that state.", "The rest of the states lies in shells that aren't named, such as most elements' outer s, or in no orbital, as between the atoms. Most metals' empty p shells aren't projected on, so their neighbours' counts and shares take in part of that weight.", "These states are calculated without spin–orbit coupling, which would split Rb 4p.", "The remaining notes are on the crystal's structure and ground state.", "The gap in r²SCAN+rVV10 is typically 20 to 30% too narrow, by our tests."], "values": {"filled_shells": {"Rb 4p": {"electrons_per_atom": 6.0, "centre_eV": -9.66, "lower_mark_eV": -9.8, "upper_mark_eV": -9.5}, "Mo 4d": {"electrons_per_atom": 4.1, "centre_eV": -3.95, "lower_mark_eV": -6.5, "upper_mark_eV": -2.3}, "O 2p": {"electrons_per_atom": 4.8, "centre_eV": -3.22, "lower_mark_eV": -4.5, "upper_mark_eV": -1.3}, "S 3p": {"electrons_per_atom": 4.7, "centre_eV": -1.4, "lower_mark_eV": -3.0, "upper_mark_eV": -0.4}}, "shares_within_0.3_eV_of_the_valence_band_top_percent": {"S 3p": 96, "O 2p": 2, "Mo 4d": 1, "the rest": 2}, "shares_within_0.3_eV_of_the_conduction_band_bottom_percent": {"Mo 4d": 50, "S 3p": 28, "O 2p": 12, "the rest": 10}, "shares_of_the_highest_filled_state_percent": {"S 3p": 98, "the rest": 2}, "shares_of_the_lowest_empty_state_percent": {"Mo 4d": 50, "S 3p": 30, "O 2p": 10, "the rest": 11}}, "structure": {"cell": {"a": 11.172, "b": 7.351, "c": 9.553, "beta": 118.86}, "sites": [["Rb", "8f", 0.2008, 0.0574, 0.3362], ["Mo", "4e", 0, 0.578, 0.25], ["O", "8f", 0.1474, 0.4446, 0.3231], ["S", "8f", 0.0139, 0.2442, 0.9453]], "relaxed_in": "r²SCAN+rVV10", "starting_structure": "a calculated one from the Materials Project"}, "ground_state": {"method": "r²SCAN+rVV10", "program": "our DFT code", "energy_above_hull_meV_per_atom": 0, "magnetic_order": "none"}, "notes_on_the_results": {"notes": ["The highest energy at which Rb 4p holds most of the states is −9.42 eV, and the next band begins 4.75 eV above that."]}, "run_times": {"this_property": ["Our DFT code, r²SCAN+rVV10 single point with density of states (14 atoms, 5×5×5 k-mesh, 10×10×10 k-mesh for the density of states): 39 s on 16 vCPUs (AMD EPYC)."]}}